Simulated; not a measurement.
{"formula": "Ba3MgGe2", "space_group": "Ibam", "property": "relaxed structure and formation energy", "method": {"name": "r²SCAN", "program": "dft", "known_error": "On alloys and other crystals with few anions or none in our tests, it missed measured formation enthalpies by 0.05 eV per atom and volumes by 1.5% on average. Its competing phases and elements may have used one too. Put on one zero, their energies agreed within 0.13 meV per atom in nine of ten, but about one magnetic run in fifty ended in another state."}, "notes": ["A learned potential took the relaxation's first steps, and DFT finished it. No distortion of lower symmetry was looked for, except any that an order of spins or orbitals brings, so the crystal may be unstable against one.", "The hull is built from a list of measured and predicted phases of these elements, in the same method. Most of those were relaxed by a learned potential and then loosely by DFT, which in a few left the potential's cell as it was.", "A label such as Ba1 counts that element's sites, in the structure's order.", "The formation energy is relative to bcc Ba, hcp Mg and diamond Ge.", "Our list of phases has no other structure of this formula, so none was compared."], "caution": "Some of these results are doubtful; see the notes after them.", "structure": {"cell": {"a": 7.838, "b": 15.394, "c": 7.002}, "sites": [["Ba", "4a", 0, 0, 0.25], ["Ba", "8j", 0.1869, 0.3193, 0], ["Mg", "4b", 0.5, 0, 0.25], ["Ge", "8j", 0.2081, 0.6077, 0]], "relaxed_in": "r²SCAN", "before_relaxation": {"source": "a calculated one from the Alexandria database", "space_group": "Ibam", "cell": {"a": 7.898, "b": 15.448, "c": 7.094}, "sites": [["Ba", "4a", 0, 0, 0.25], ["Ba", "8j", 0.1836, 0.3189, 0], ["Mg", "4b", 0.5, 0, 0.25], ["Ge", "8j", 0.2089, 0.6076, 0]]}}, "values": {"formation_energy_eV_per_atom": -0.568, "energy_above_hull_meV_per_atom": 74, "cohesive_energy_eV_per_atom": 3.16, "band_gap_eV": 0.27, "gap_is_direct": true, "least_direct_gap_eV": 0.27, "density_g_per_cm3": 4.57, "volume_Å3_per_atom": 35.2, "magnetic_order": "none", "dimensions_of_bonding": 3, "is_polar": false, "nearest_neighbours_Å": {"Mg–Ge": 2.91, "Ba–Ge": 3.29}, "neighbours": {"Ba1": "4 Ge at 3.32 Å, 6 Ba (2 at 3.50 and 4 at 4.10 Å) and 2 Mg at 3.92 Å", "Ba2": "4 Ge (1 at 3.29, 1 at 3.36 and 2 at 3.68 Å), 2 Mg at 3.60 Å and 4 Ba (2 at 4.10 and 2 at 4.22 Å)", "Mg": "4 Ge at 2.91 Å, 2 Mg at 3.50 Å and 4 Ba at 3.60 Å", "Ge": "2 Mg at 2.91 Å (74° apart) and 6 Ba at 3.29 to 3.68 Å"}, "lowest_mixture_of_other_formulas": [{"formula": "Ba2Ge", "space_group": "Pnma", "share_of_atoms": 0.5, "formation_energy_eV_per_atom": -0.64, "structure_is_from": "the Materials Project"}, {"formula": "BaMgGe", "space_group": "P4/nmm", "share_of_atoms": 0.5, "formation_energy_eV_per_atom": -0.643, "structure_is_from": "the Materials Project"}], "energy_above_that_mixture_meV_per_atom": 74}, "notes_on_the_results": {"notes": ["With a gap as narrow as this crystal's, r²SCAN can put the wrong valley lowest, as it does in Ge.", "No moments survive from a start with parallel spins.", "The band gap is direct, at Γ.", "In r²SCAN, a gap as narrow as this crystal's is often half the real one, or less."]}, "run_times": {"relaxation_and_ground_state": ["The learned potential PET-MAD, first guess at the structure, which DFT may not use (12 atoms): 18 s on 4 vCPUs (AMD EPYC).", "r²SCAN single point, 3 runs (12 atoms, 32 k-points): from 9 s (light settings) to 40 s (spin-polarised) on 4 vCPUs (AMD EPYC), summing to 63 s.", "r²SCAN relaxation, 2 runs (12 atoms): 10 s (96 k-points, 2 steps) and 11 s (48 k-points, 7 steps) on 16 vCPUs (AMD EPYC).", "r²SCAN single point with band energies (12 atoms, 48 k-points, bands at 54 k-points): 8 s on 16 vCPUs (AMD EPYC).", "r²SCAN single point with band energies (12 atoms, 48 k-points, bands at 10 k-points): 13 s on 4 vCPUs (AMD EPYC).", "Together these used 14 vCPU-minutes."]}}